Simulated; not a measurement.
{"formula": "Ba2CuAu6Si", "space_group": "R-3m", "property": "Bader charges", "method": {"name": "r²SCAN, with Bader's analysis of the density", "program": "our DFT code", "known_error": "In our tests on over 100 crystals, our DFT code's and VASP's mean charges of an element differed by 0.01 e in the median, and by about 0.3 e at most, in perchlorates, where our DFT code's match a calculation with all the electrons."}, "notes": ["A Bader charge is not an oxidation state: in a salt it's usually smaller, and in an alloy it also counts how the atoms share the space.", "Our own script averages the atoms' charges, and gives any maximum of the density on a bond between two like atoms of a non-metal or metalloid to those atoms.", "Electrons between the atoms, as in an electride, count as an atom's unless the density has a maximum there.", "The values leave out spin–orbit coupling."], "structure": {"cell": {"a": 6.716, "c": 17.973}, "sites": [["Ba", "6c", 0, 0, 0.2826], ["Cu", "3a", 0, 0, 0], ["Au", "18h", 0.143, 0.857, 0.1078], ["Si", "3b", 0, 0, 0.5]], "relaxed_in": "r²SCAN", "starting_structure": "a calculated one from the Alexandria database"}, "values": {"mean_charges_e": {"Ba": 1.4, "Cu": 0.21, "Au": -0.7, "Si": 1.17}, "mean_basin_volumes_Å3": {"Ba": 26.8, "Cu": 13.5, "Au": 26.0, "Si": 10.7}}, "ground_state": {"method": "r²SCAN", "program": "our DFT code", "energy_above_hull_meV_per_atom": 33, "magnetic_order": "none"}, "notes_on_the_results": {"notes": ["The remaining notes are on the crystal's structure and ground state.", "The crystal's relaxation began in space group C2/m with 10 atoms in the primitive cell, and ended within 0.03 Å of the higher symmetry of space group R-3m."]}, "run_times": {"this_property": ["Our DFT code, r²SCAN single point with Bader charges (10 atoms, 384 k-points): 25 s on 16 vCPUs (AMD EPYC)."]}}